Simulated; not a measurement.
{"case": "Zn in place of Al or Ga at the interface of Al₀.₅Ga₀.₅As on GaAs(001)", "method": "The results below are calculated by density functional theory, and not measured. Each follows the name of its functional. The learned potential PET-MAD relaxed 94 starting structures. From its lowest and displacements of the best, r²SCAN in our DFT code (PAW, 500 eV, Gaussian smearing of 0.1 eV) relaxed 20 to 0.02 eV/Å on a shifted 3×3 k-mesh, and gave the listed sites' values on 7×7. The cell keeps the clean superlattice's size. HSE06, also in our DFT code, ran on the whole cell at r²SCAN's structures. Its value is its difference from r²SCAN on 2×2, added to r²SCAN's. Taking that on 2×2 with another shift instead moves the energies and shifts that are given by up to 0.01 eV. For 4 of HSE06's sites our DFT code warned that a state with a gap or unpaired electrons might lie lower, which wasn't pursued. Band edges are the bulk crystal's in the same functional, placed in the cell by the potential at its atoms. For the lower density, only each region's lowest site, and any undistorted rival of a distorted one, were relaxed again by r²SCAN in a wider cell, with spin where they had it and values on 4×4. The meshes leave a change of under about 0.03 eV between the densities unresolved. A site has spin only where a moment is given. Nothing has spin–orbit coupling.", "check_against_measurements": "Eight partition energies, of B, P and As between Si or Ge and SiGe and of Be and Zn at junctions on GaAs and InP, were compared with values worked out from measured concentrations, after scaling to the measured alloy where that differed. r²SCAN had the preferred side right in all eight and missed them by 0.05 eV (root mean square), and HSE06 by 0.07 eV, against 0.12 eV for guessing no preference. Arsenic was tested only against Ge, and the values on Si are means over two ordered alloys, of which that with 25% Ge gave P no preference. No measurement tested the segregation energies to the interface itself, the shifts, the offsets, any interstitial, any other dopant or host, or any other sort of junction.", "numerical_checks": "In 13 cases at such junctions, r²SCAN single points in VASP came within 0.02 eV of our DFT code's for one segregation energy each and any shift, and a finer k-mesh moved those by up to 0.02 eV. A longer search found no lower site for that energy. In eight more, with Li, Na, Cu, Br, Tl, Pb, Sc and Cd, r²SCAN in VASP came within 0.03 eV.", "limits": "This is one ordered interface at 0 K, with one dopant atom in each cell. It has no steps, dislocations, vacancies, clusters or second phases, which can dominate a real sample, and nothing tests whether so much of the dopant would dissolve.", "interface": "Calculated figures here are r²SCAN's, unless another method is named. The cell is a coherent (001) superlattice of 28 Å of GaAs and 28 Å of Al₀.₅Ga₀.₅As, in the zinc-blende structure, at r²SCAN's lattice constant of GaAs (a = 5.667 Å). The Al₀.₅Ga₀.₅As is compressed by 0.1% in the plane. The Al₀.₅Ga₀.₅As is an ordered stand-in for the random alloy, in which every As has two Al and two Ga neighbours. Its cations have the CuAu order, along an axis in the interface's plane. The two crystals share a plane of As at each interface, which is counted with the crystal below it. The atoms and the period were relaxed in r²SCAN from the ideal lattice's sites. No intermixed or stepped interface was tried, and there are no dislocations.", "definitions": "The segregation energy is that of the cell with Zn on the lowest site found at the interface, less that with it on the lowest found in one side's interior, both in place of Al or Ga. It is negative where the dopant prefers the interface, which reaches from about 4.5 Å under the boundary to 3.6 Å over it. The boundary is the height at which GaAs, below, meets Al₀.₅Ga₀.₅As. The energies in sites count from that lowest site at the interface. Every cell is neutral and has one dopant, so in an interior too the dopants form a sheet. Its carriers can pass to the other side, 1 to 2 nm away, so that reference isn't a bulk crystal's at a set Fermi level. The shift is the rise that the dopant gives to the bands of Al₀.₅Ga₀.₅As against those of GaAs, from the electrostatic potential at each side's deep atoms, followed along its slope to the boundary. Only one of the cell's two interfaces is doped. An offset is the edge of Al₀.₅Ga₀.₅As less that of GaAs. Sites that replace different atoms are compared at the chemical potentials that the crystals GaAs and AlGaAs₂ set. It wasn't tried in place of As or as an interstitial, where it may lie lower.", "dopant_density_in_1e14_per_cm2": 1.56, "segregation_energy_eV": {"from the interior of GaAs": {"r2SCAN": 0.03, "HSE06": 0.03}, "from the interior of Al₀.₅Ga₀.₅As": {"r2SCAN": -0.12, "HSE06": -0.12}}, "band_offset_shift_eV": {"r2SCAN": null, "HSE06": null}, "lowest_site_at_the_interface": {"relaxed_in": "r2SCAN", "place": "the fourth atomic layer of GaAs", "sort": "in place of Ga", "height_over_the_boundary_A": -4.3, "neighbours": "4 As at 2.43 Å", "replaces_atom": 67}, "partition_energy_eV": {"inside Al₀.₅Ga₀.₅As less inside GaAs": {"r2SCAN": 0.15, "HSE06": 0.15}}, "band_offsets_eV": {"r2SCAN": {"clean": {"valence": -0.25, "conduction": 0.26}}, "HSE06": {"clean": {"valence": -0.25, "conduction": 0.24}}}, "at_a_lower_density_in_r2SCAN": {"dopant_density_in_1e14_per_cm2": 0.78, "segregation_energy_eV": {"from the interior of GaAs": 0.03, "from the interior of Al₀.₅Ga₀.₅As": -0.12}, "band_offset_shift_eV": null, "neighbours_at_the_interface": "4 As at 2.43 to 2.44 Å"}, "sites": [{"relaxed_in": "r2SCAN", "place": "the interior of GaAs", "sort": "in place of Ga", "height_over_the_boundary_A": -15.6, "neighbours": "4 As at 2.43 Å", "replaces_atom": 33, "counts_as_the_interface": false, "energy_eV": {"r2SCAN": -0.03, "HSE06": -0.03}}, {"relaxed_in": "r2SCAN", "place": "the eighth atomic layer of GaAs", "sort": "in place of Ga", "height_over_the_boundary_A": -9.9, "neighbours": "4 As at 2.43 Å", "replaces_atom": 49, "counts_as_the_interface": false, "energy_eV": {"r2SCAN": -0.02}}, {"relaxed_in": "r2SCAN", "place": "the fourth atomic layer of GaAs", "sort": "in place of Ga", "height_over_the_boundary_A": -4.3, "neighbours": "4 As at 2.43 Å", "replaces_atom": 67, "counts_as_the_interface": true, "energy_eV": {"r2SCAN": 0.0, "HSE06": 0.0}, "band_offset_shift_eV": {"r2SCAN": null, "HSE06": null}}, {"relaxed_in": "r2SCAN", "place": "the second atomic layer of GaAs", "sort": "in place of Ga", "height_over_the_boundary_A": -1.4, "neighbours": "4 As at 2.43 to 2.44 Å", "replaces_atom": 75, "counts_as_the_interface": true, "energy_eV": {"r2SCAN": 0.02, "HSE06": 0.03}, "band_offset_shift_eV": {"r2SCAN": null, "HSE06": null}}, {"relaxed_in": "r2SCAN", "place": "the first atomic layer of Al₀.₅Ga₀.₅As", "sort": "in place of Al", "height_over_the_boundary_A": 1.4, "neighbours": "4 As at 2.43 to 2.44 Å", "replaces_atom": 81, "counts_as_the_interface": true, "energy_eV": {"r2SCAN": 0.04}, "band_offset_shift_eV": {"r2SCAN": null}}, {"relaxed_in": "r2SCAN", "place": "the first atomic layer of Al₀.₅Ga₀.₅As", "sort": "in place of Ga", "height_over_the_boundary_A": 1.4, "neighbours": "4 As at 2.43 to 2.44 Å", "replaces_atom": 83, "counts_as_the_interface": true, "energy_eV": {"r2SCAN": 0.06}, "band_offset_shift_eV": {"r2SCAN": null}}, {"relaxed_in": "r2SCAN", "place": "the interior of Al₀.₅Ga₀.₅As", "sort": "in place of Ga", "height_over_the_boundary_A": 12.8, "neighbours": "4 As at 2.44 Å", "replaces_atom": 115, "counts_as_the_interface": false, "energy_eV": {"r2SCAN": 0.12, "HSE06": 0.12}}, {"relaxed_in": "r2SCAN", "place": "the interior of Al₀.₅Ga₀.₅As", "sort": "in place of Al", "height_over_the_boundary_A": 12.8, "neighbours": "4 As at 2.43 to 2.44 Å", "replaces_atom": 113, "counts_as_the_interface": false, "energy_eV": {"r2SCAN": 0.12}}], "change_in_an_electrons_potential_energy": {"about": "In r²SCAN, with the dopant on that lowest site: the median over the other atoms in slices of 4 Å, against the deep atoms of GaAs.", "height_over_the_boundary_A": [-26, -22, -18, -14, -10, -6, -1, 2, 6, 10, 14, 18, 22, 26, 28], "eV": [-0.04, -0.04, -0.04, -0.02, 0.07, 0.19, 0.23, 0.14, 0.09, 0.06, 0.03, 0.01, -0.01, -0.02, -0.03]}, "why_null": ["For r²SCAN's shift, HSE06's shift, the lower density's shift and a shift in sites: the doped cell has a partly filled band or bent bands, so that the shift depends on where it's read."], "structures": {"about": "Cartesian positions in Å, both relaxed in r²SCAN. The doped one has the lowest site at the interface, and began from PET-MAD's relaxed structure. Atoms count from 1.", "cell": [[8.0147, 0.0, 0.0], [0.0, 8.0147, 0.0], [0.0, 0.0, 56.7324]], "boundary_z": 27.62, "clean": ["Ga 0.001 0.000 0.704", "Ga 4.008 4.008 0.704", "Ga 4.007 0.001 0.701", "Ga 0.001 4.008 0.701", "As 2.005 0.001 2.119", "As 6.013 4.009 2.119", "As 6.011 -0.002 2.119", "As 2.004 4.005 2.119", "Ga 2.004 2.003 3.536", "Ga 6.013 6.011 3.536", "Ga 2.005 6.011 3.534", "Ga 6.011 2.003 3.533", "As 4.008 2.004 4.951", "As 0.002 6.010 4.951", "As 4.009 6.010 4.951", "As 0.000 2.002 4.951", "Ga 0.001 -0.001 6.368", "Ga 4.008 4.007 6.368", "Ga 4.008 0.000 6.367", "Ga 0.001 4.006 6.367", "As 2.005 0.000 7.784", "As 6.012 4.008 7.785", "As 6.012 0.000 7.784", "As 2.005 4.006 7.784", "Ga 2.004 2.003 9.201", "Ga 6.012 6.011 9.202", "Ga 2.005 6.011 9.200", "Ga 6.010 2.004 9.200", "As 4.008 2.005 10.618", "As 0.001 6.011 10.617", "As 4.008 6.012 10.618", "As -0.001 2.004 10.617", "Ga -0.001 0.000 12.034", "Ga 4.007 4.008 12.035", "Ga 4.006 0.001 12.034", "Ga 0.000 4.008 12.034", "As 2.003 0.002 13.451", "As 6.010 4.010 13.451", "As 6.010 0.003 13.450", "As 2.003 4.009 13.451", "Ga 2.001 2.006 14.867", "Ga 6.009 6.014 14.867", "Ga 2.002 6.013 14.868", "Ga 6.008 2.006 14.867", "As 4.005 2.007 16.284", "As -0.002 6.013 16.284", "As 4.006 6.014 16.284", "As -0.003 2.006 16.284", "Ga -0.002 0.002 17.700", "Ga 4.005 4.010 17.701", "Ga 4.004 0.003 17.701", "Ga -0.003 4.010 17.700", "As 2.000 0.003 19.118", "As 6.008 4.011 19.118", "As 6.008 0.004 19.117", "As 2.000 4.010 19.117", "Ga 2.001 2.007 20.535", "Ga 6.008 6.015 20.534", "Ga 2.001 6.014 20.534", "Ga 6.008 2.007 20.534", "As 4.004 2.006 21.951", "As -0.003 6.013 21.950", "As 4.004 6.014 21.951", "As -0.003 2.007 21.951", "Ga -0.002 0.002 23.366", "Ga 4.005 4.010 23.366", "Ga 4.005 0.002 23.368", "Ga -0.003 4.010 23.368", "As 2.000 0.000 24.783", "As 6.007 4.008 24.783", "As 6.011 0.001 24.783", "As 2.003 4.008 24.783", "Ga 2.004 2.004 26.198", "Ga 6.011 6.012 26.198", "Ga 2.004 6.011 26.201", "Ga 6.012 2.004 26.201", "As 4.006 2.003 27.619", "As -0.002 6.011 27.619", "As 4.009 6.009 27.619", "As 0.003 2.003 27.619", "Al 0.002 -0.001 29.036", "Al 4.009 4.006 29.037", "Ga 4.009 -0.001 29.037", "Ga 0.001 4.007 29.036", "As 2.002 -0.002 30.456", "As 6.010 4.006 30.456", "As 6.015 -0.003 30.457", "As 2.007 4.004 30.457", "Al 2.006 2.000 31.876", "Al 6.012 6.009 31.876", "Ga 2.005 6.008 31.878", "Ga 6.013 2.002 31.878", "As 4.007 2.003 33.297", "As -0.002 6.010 33.297", "As 4.012 6.006 33.297", "As 0.006 1.998 33.297", "Al 0.002 -0.003 34.717", "Al 4.009 4.004 34.717", "Ga 4.010 -0.003 34.718", "Ga 0.001 4.005 34.717", "As 2.003 -0.001 36.137", "As 6.010 4.007 36.137", "As 6.016 -0.005 36.137", "As 2.008 4.002 36.137", "Al 2.005 2.001 37.557", "Al 6.012 6.008 37.557", "Ga 2.005 6.008 37.557", "Ga 6.012 2.001 37.558", "As 4.006 2.004 38.977", "As -0.002 6.011 38.977", "As 4.011 6.006 38.978", "As 0.004 1.999 38.977", "Al 0.000 -0.002 40.397", "Al 4.007 4.005 40.398", "Ga 4.007 -0.002 40.398", "Ga 0.000 4.005 40.397", "As 2.001 0.001 41.818", "As 6.008 4.009 41.818", "As 6.013 -0.004 41.818", "As 2.006 4.003 41.817", "Al 2.002 2.002 43.238", "Al 6.010 6.010 43.238", "Ga 2.002 6.010 43.238", "Ga 6.010 2.003 43.238", "As 4.003 2.006 44.658", "As -0.004 6.013 44.658", "As 4.008 6.008 44.658", "As 0.001 2.001 44.658", "Al -0.003 0.000 46.078", "Al 4.004 4.007 46.078", "Ga 4.004 0.000 46.078", "Ga -0.003 4.007 46.078", "As 1.998 0.004 47.498", "As 6.005 4.011 47.498", "As 6.011 -0.001 47.498", "As 2.003 4.006 47.498", "Al 2.001 2.005 48.918", "Al 6.008 6.012 48.918", "Ga 2.001 6.012 48.918", "Ga 6.008 2.005 48.918", "As 4.002 2.008 50.338", "As -0.005 6.015 50.338", "As 4.007 6.010 50.338", "As 0.000 2.002 50.338", "Al -0.002 0.001 51.759", "Al 4.005 4.009 51.759", "Ga 4.006 0.002 51.757", "Ga -0.002 4.008 51.757", "As 2.001 0.003 53.178", "As 6.008 4.012 53.178", "As 6.010 0.000 53.179", "As 2.003 4.006 53.179", "Al 2.003 2.005 54.598", "Al 6.010 6.013 54.598", "Ga 2.003 6.012 54.599", "Ga 6.010 2.006 54.599", "As 4.005 2.007 56.016", "As -0.002 6.013 56.016", "As 4.008 6.010 56.016", "As 0.000 2.003 56.016"], "doped": ["Ga 0.000 0.000 0.705", "Ga 4.007 4.008 0.705", "Ga 4.007 0.000 0.702", "Ga 0.000 4.008 0.703", "As 2.004 0.002 2.122", "As 6.011 4.009 2.122", "As 6.010 -0.001 2.122", "As 2.003 4.006 2.122", "Ga 2.003 2.004 3.540", "Ga 6.011 6.011 3.540", "Ga 2.003 6.011 3.538", "Ga 6.011 2.004 3.538", "As 4.008 2.004 4.958", "As 0.000 6.011 4.957", "As 4.007 6.011 4.958", "As -0.001 2.003 4.957", "Ga 0.000 0.000 6.375", "Ga 4.007 4.007 6.375", "Ga 4.007 0.000 6.375", "Ga 0.000 4.007 6.374", "As 2.003 0.000 7.794", "As 6.011 4.007 7.793", "As 6.011 0.000 7.794", "As 2.003 4.007 7.793", "Ga 2.003 2.004 9.212", "Ga 6.011 6.010 9.212", "Ga 2.003 6.010 9.212", "Ga 6.011 2.004 9.212", "As 4.007 2.004 10.629", "As 0.000 6.010 10.630", "As 4.007 6.010 10.629", "As 0.000 2.004 10.630", "Ga 0.000 0.000 12.049", "Ga 4.007 4.007 12.050", "Ga 4.007 0.000 12.046", "Ga 0.000 4.007 12.050", "As 2.005 0.000 13.463", "As 6.011 4.007 13.467", "As 6.010 0.000 13.463", "As 2.004 4.007 13.467", "Ga 2.005 2.002 14.886", "Ga 6.009 6.012 14.886", "Ga 2.005 6.013 14.887", "Ga 6.009 2.002 14.886", "As 4.007 2.002 16.302", "As 0.000 6.016 16.296", "As 4.007 6.013 16.302", "As 0.000 1.999 16.296", "Ga 0.000 0.000 17.730", "Ga 4.007 4.007 17.726", "Ga 4.007 0.000 17.731", "Ga 0.000 4.007 17.710", "As 2.003 0.000 19.139", "As 6.019 4.007 19.121", "As 6.011 0.000 19.139", "As 1.995 4.008 19.121", "Ga 2.020 2.014 20.561", "Ga 5.994 6.002 20.561", "Ga 2.020 6.002 20.562", "Ga 5.994 2.013 20.562", "As 4.007 1.983 21.963", "As -0.001 6.021 21.958", "As 4.007 6.033 21.963", "As 0.000 1.994 21.958", "Ga -0.001 0.000 23.417", "Ga 4.007 4.007 23.316", "Zn 4.007 0.000 23.369", "Ga -0.001 4.008 23.368", "As 2.022 0.000 24.766", "As 5.999 4.007 24.771", "As 5.991 0.001 24.766", "As 2.014 4.008 24.771", "Ga 1.993 1.986 26.172", "Ga 6.020 6.029 26.172", "Ga 1.993 6.029 26.174", "Ga 6.020 1.987 26.174", "As 4.005 2.006 27.594", "As -0.002 6.003 27.612", "As 4.008 6.010 27.594", "As 0.001 2.012 27.612", "Al -0.001 0.000 29.014", "Al 4.007 4.008 29.009", "Ga 4.007 0.000 29.006", "Ga -0.001 4.008 29.026", "As 2.003 0.001 30.438", "As 6.004 4.008 30.444", "As 6.010 -0.001 30.438", "As 2.010 4.007 30.444", "Al 2.004 2.002 31.858", "Al 6.009 6.013 31.858", "Ga 2.005 6.013 31.859", "Ga 6.009 2.002 31.859", "As 4.004 2.005 33.284", "As -0.003 6.014 33.281", "As 4.010 6.011 33.284", "As 0.002 2.002 33.281", "Al -0.001 0.001 34.701", "Al 4.007 4.008 34.702", "Ga 4.007 0.001 34.704", "Ga -0.001 4.008 34.700", "As 2.000 0.003 36.125", "As 6.008 4.010 36.124", "As 6.013 -0.002 36.125", "As 2.005 4.006 36.124", "Al 2.003 2.005 37.545", "Al 6.010 6.011 37.545", "Ga 2.003 6.011 37.544", "Ga 6.011 2.005 37.544", "As 4.004 2.007 38.966", "As -0.003 6.014 38.967", "As 4.009 6.009 38.966", "As 0.002 2.002 38.967", "Al -0.001 0.001 40.387", "Al 4.006 4.008 40.387", "Ga 4.006 0.001 40.386", "Ga -0.001 4.008 40.387", "As 2.001 0.003 41.809", "As 6.008 4.011 41.809", "As 6.012 -0.002 41.809", "As 2.005 4.006 41.809", "Al 2.003 2.004 43.229", "Al 6.010 6.012 43.229", "Ga 2.003 6.012 43.229", "Ga 6.010 2.004 43.229", "As 4.004 2.007 44.651", "As -0.003 6.014 44.651", "As 4.009 6.009 44.651", "As 0.002 2.002 44.651", "Al -0.001 0.001 46.071", "Al 4.007 4.008 46.071", "Ga 4.007 0.001 46.071", "Ga -0.001 4.008 46.070", "As 2.001 0.003 47.493", "As 6.008 4.011 47.493", "As 6.012 -0.002 47.493", "As 2.005 4.006 47.493", "Al 2.003 2.004 48.913", "Al 6.010 6.012 48.913", "Ga 2.003 6.012 48.912", "Ga 6.010 2.004 48.912", "As 4.004 2.007 50.335", "As -0.003 6.015 50.335", "As 4.009 6.009 50.335", "As 0.001 2.001 50.335", "Al -0.001 0.001 51.756", "Al 4.007 4.008 51.756", "Ga 4.007 0.001 51.753", "Ga -0.001 4.008 51.753", "As 2.002 0.003 53.177", "As 6.010 4.010 53.177", "As 6.011 -0.002 53.177", "As 2.004 4.005 53.177", "Al 2.003 2.004 54.597", "Al 6.010 6.012 54.597", "Ga 2.003 6.012 54.597", "Ga 6.010 2.004 54.597", "As 4.006 2.006 56.017", "As -0.001 6.013 56.017", "As 4.007 6.010 56.017", "As 0.000 2.002 56.017"]}, "run_times": ["r²SCAN relaxation in our DFT code, 21 runs (160 atoms): 239 to 744 s each on 16 vCPUs (AMD EPYC, Intel Xeon).", "search of the dopant's sites with the learned potential PET-MAD (160 atoms): 303 s on 16 vCPUs (AMD EPYC).", "r²SCAN single point in our DFT code, 12 runs (2 to 160 atoms): 5 to 154 s each on 16 vCPUs (AMD EPYC, Intel Xeon).", "r²SCAN single point in our DFT code, 17 runs (160 atoms): 230 to 385 s each on 32 vCPUs (AMD EPYC).", "HSE06 single point in our DFT code, 10 runs (160 atoms): 175 to 404 s each on 32 vCPUs (AMD EPYC, Intel Xeon).", "r²SCAN relaxation in our DFT code, 4 runs (320 atoms): 195 to 324 s each on 32 vCPUs (AMD EPYC).", "r²SCAN single point in our DFT code, 4 runs (320 atoms): 318 to 851 s each on 60 vCPUs (AMD EPYC, Intel Xeon).", "r²SCAN band edges of a bulk crystal in our DFT code, 4 runs (2 to 8 atoms): 2 to 16 s each on 16 vCPUs (AMD EPYC).", "HSE06 band edges of a bulk crystal in our DFT code, 2 runs (2 to 8 atoms): 8 to 33 s each on 16 vCPUs (AMD EPYC)."]}